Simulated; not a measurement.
{"material": "amorphous SiO₂/largely crystalline HfO₂ with an oxide layer of 75% Sc and 25% V", "family": "dipole layers between amorphous silica and largely crystalline hafnia", "design": {"dopant": "V", "codopant": "Sc", "share": 75}, "added_cations_1e14_per_cm2": {"Sc": 5.44, "V": 1.81}, "method": "Learned potentials made this structure. NEP89 quenched the two films, and PET-MAD relaxed them, and then, with every mass set to 25 u, melted the middle of the stack at 5000 K, held it at 3200 K for 4.5 ps, cooled it to 1400 K in 9 ps and then to 100 K, and relaxed it. r²SCAN at 500 eV (PAW, Γ point, dipole correction) then relaxed it for up to 12 steps, towards 0.12 eV/Å. Atoms tagged 0 stayed where the potentials put them, and those tagged 2 moved as one body. The undoped stacks' and crystalline oxides' values were calculated beforehand in the DFT code, with the same PAW files. A threshold shift is the vacuum step of a blank, which is the same stack with a layer of HfO₂, less this stack's.", "check_against_measurements": "This method missed its check: for six elements, differences between mean shifts were 0.32 V off, where 0.25 was allowed and predicting no change gives 0.44. That supports a large change's direction, and not its size. The other quantities are unchecked. Measured with Sc alone, in other stacks: −0.05 V for a whole film of its oxide, with fixed charge taken out (Adachi et al., ECS Transactions 11(4), 157, 2007). No measured shift was compared for V.", "limits": "There is no silicon channel, gate metal or fixed charge, and the layer was put at the interface by hand. The potentials have no explicit long-range electrostatics. PET-MAD's energies favour large dipoles more than r²SCAN's do, so it probably exaggerates differences between layers. The slab's free faces can set its gap. The melt's height is fixed by an assumed volume for each oxide, which the added thickness mostly repeats.", "note": "This is one small glass. Its step scatters from glass to glass by 0.6 to 1.2 V, depending on the layer, so only the mean of many is a prediction. A state's shares are as the DFT code divides it among the atoms, and another division would give other shares.", "zero_of_the_shifts": "The blank only adds HfO₂ to HfO₂, which should shift nothing, yet its vacuum step lies 0.26 ± 0.05 V from that of the stack with no layer, for an unknown cause. So the zero of these shifts is unsure by about that much, and those from the blank were mostly more negative than the measured ones. This layer's mean shift is negative from the blank and positive from the stack with no layer, so the calculation doesn't show which way it moves a threshold.", "threshold_shift_of_all_cells_V": {"mean": -0.195, "standard_error": 0.083, "cells": 126, "mean_from_the_stack_with_no_layer": 0.074}, "r2SCAN": {"vacuum_step_hafnia_less_silica_eV": -2.489, "slab_gap_eV": 2.213, "highest_filled_state_shares": {"O": 0.95, "Si": 0.03, "Hf": 0.0, "Sc": 0.02, "V": 0.0}, "lowest_empty_state_shares": {"O": 0.28, "Si": 0.01, "Hf": 0.01, "Sc": 0.02, "V": 0.68}, "threshold_shift_V": 1.942, "largest_force_left_eV_per_angstrom": 0.088, "dopants": {"Sc": {"effective_coordination_number": 4.58, "oxygen_bond_angstrom": 2.056, "share_of_its_oxygens_on_Si": 0.48, "share_of_its_oxygens_on_Hf": 0.48}, "V": {"effective_coordination_number": 3.8, "oxygen_bond_angstrom": 1.704, "share_of_its_oxygens_on_Si": 0.29, "share_of_its_oxygens_on_Hf": 0.14}}, "Si_O_Si_bridges": 40, "oxygens_on_one_Si": 16, "O_O_bonds": 0}, "structure_from_the_learned_potentials": {"cell_angstrom": [10.5, 10.5, 29.0], "elements": "O O Si Si O O O O O Si O O O Si Si Si O O Si O Si O O Si O Si O Si O O O O O O O Si Si O Si O Si Si Si O O O Si Si O Si O O O O Si O O Si O O O O O O Si O O O O O Si O Hf O O O O Hf Hf Hf O O O O O Hf O Hf O Hf O O O O Hf Hf O O Hf O O O Hf Hf Hf O O O O Hf O O Hf O O Hf Hf O O O O O O O O Hf O Hf O O O O Hf O O O Hf Hf O Hf O O Hf O O O Sc O Sc O O O V Sc Sc O O O O V O O Sc O O Sc", "tags": "0101110001010011111010110011101101100000001000010100000110111011010100112212122211112121211122221212111212221122211211221221111211121221222112121111111111111111111111", "positions_angstrom": [[4.548, 9.423, 6.205], [9.79, 3.457, 9.283], [1.286, 8.733, 8.814], [0.212, 2.174, 9.703], [2.718, 3.967, 12.278], [3.762, 1.921, 10.973], [8.358, 1.677, 8.375], [8.595, 7.397, 7.668], [8.01, 4.345, 7.48], [4.06, 5.385, 9.882], [7.079, 8.586, 5.715], [10.016, 0.983, 10.584], [4.397, 6.359, 8.592], [4.321, 5.8, 7.095], [3.534, 6.983, 12.521], [3.195, 9.476, 15.66], [10.339, 9.787, 12.423], [5.839, 2.958, 15.996], [9.504, 5.868, 11.498], [0.946, 1.65, 8.357], [9.38, 7.521, 9.113], [2.76, 8.645, 8.126], [5.935, 1.466, 9.598], [8.72, 3.696, 13.304], [8.089, 6.135, 5.489], [7.242, 4.876, 6.136], [4.561, 8.327, 12.597], [4.564, 2.377, 9.652], [2.959, 0.551, 16.082], [6.336, 0.711, 5.233], [2.05, 7.532, 12.319], [2.5, 4.948, 9.8], [6.229, 2.314, 7.272], [3.498, 6.054, 13.863], [4.241, 6.208, 11.26], [0.662, 1.818, 6.746], [0.393, 9.435, 6.139], [3.767, 2.085, 8.207], [6.037, 2.273, 5.675], [2.039, 2.406, 6.17], [8.977, 3.139, 7.944], [6.831, 1.205, 8.273], [3.138, 2.359, 12.456], [0.237, 0.528, 5.84], [6.647, 10.227, 7.652], [4.456, 2.57, 5.534], [3.451, 2.866, 6.789], [10.285, 9.869, 10.815], [1.895, 8.942, 5.697], [1.708, 4.36, 11.08], [9.952, 2.892, 6.661], [6.951, 3.549, 5.163], [3.434, 4.455, 7.072], [9.718, 8.455, 5.546], [8.378, 7.651, 6.081], [4.916, 3.989, 9.76], [1.167, 2.866, 10.751], [3.227, 8.516, 6.552], [9.46, 7.05, 12.606], [0.533, 5.372, 11.401], [4.23, 2.267, 13.626], [3.613, 6.975, 6.225], [8.48, 2.188, 12.871], [8.866, 6.347, 10.079], [6.135, 9.835, 6.154], [9.22, 8.944, 9.969], [0.512, 7.299, 8.99], [7.795, 4.696, 14.279], [0.296, 9.447, 7.752], [5.799, 5.492, 6.529], [3.477, 5.601, 15.435], [1.266, 9.57, 10.179], [1.502, 0.138, 22.307], [5.336, 8.892, 21.828], [8.545, 4.02, 16.842], [0.133, 0.142, 23.78], [0.932, 7.118, 19.873], [9.339, 1.887, 23.407], [1.501, 7.138, 22.306], [9.339, 8.886, 23.41], [6.84, 1.862, 18.42], [8.737, 5.835, 19.095], [3.444, 8.948, 17.25], [9.364, 3.416, 19.757], [5.382, 7.141, 23.786], [7.464, 7.105, 18.21], [8.193, 0.137, 23.836], [4.993, 5.398, 19.717], [2.614, 1.888, 22.023], [10.485, 5.22, 19.645], [3.415, 5.484, 18.402], [3.873, 2.058, 17.934], [0.134, 7.141, 23.781], [8.193, 3.638, 23.834], [4.086, 8.886, 23.411], [6.75, 7.138, 22.312], [6.545, 7.5, 14.11], [0.086, 5.394, 21.823], [2.589, 0.301, 18.118], [7.862, 1.888, 22.024], [1.203, 9.102, 18.137], [7.766, 10.422, 16.406], [6.688, 4.676, 15.978], [1.501, 3.638, 22.306], [5.126, 8.913, 19.776], [8.193, 7.137, 23.837], [5.382, 0.14, 23.785], [7.862, 5.389, 22.023], [3.979, 3.594, 19.865], [5.212, 1.955, 19.636], [7.864, 8.887, 22.024], [5.382, 3.64, 23.786], [4.085, 5.387, 23.412], [0.84, 4.878, 17.856], [1.39, 3.645, 20.141], [4.086, 1.887, 23.413], [7.62, 10.468, 18.399], [6.36, 7.114, 20.146], [0.087, 8.892, 21.824], [5.336, 5.393, 21.829], [3.783, 7.485, 19.622], [0.133, 3.639, 23.779], [2.941, 3.639, 23.834], [6.282, 8.882, 18.152], [1.843, 1.51, 12.912], [0.143, 1.908, 19.74], [6.418, 3.694, 20.24], [6.751, 0.137, 22.313], [6.508, 0.072, 20.203], [9.361, 0.424, 19.329], [6.297, 5.257, 18.166], [2.941, 0.138, 23.835], [2.427, 7.304, 18.067], [0.086, 1.893, 21.822], [2.615, 8.888, 22.02], [1.302, 0.17, 20.183], [9.338, 5.388, 23.408], [6.75, 3.638, 22.312], [5.335, 1.893, 21.828], [2.594, 3.672, 18.275], [9.198, 8.722, 14.77], [2.94, 7.138, 23.833], [10.479, 9.059, 19.661], [2.614, 5.388, 22.022], [7.017, 10.077, 13.64], [9.7, 0.755, 14.795], [4.086, 2.332, 15.538], [8.79, 8.588, 18.723], [0.652, 8.126, 13.554], [2.516, 6.635, 16.236], [1.992, 8.93, 14.803], [5.016, 5.716, 15.836], [5.739, 8.857, 13.757], [8.533, 6.782, 14.458], [10.318, 4.565, 15.887], [10.334, 6.279, 15.075], [1.282, 1.912, 18.083], [4.008, 0.121, 19.556], [4.708, 9.367, 15.06], [8.421, 10.21, 14.846], [2.931, 4.067, 15.959], [7.697, 6.643, 16.347], [10.402, 1.454, 13.022], [8.646, 4.592, 11.945], [10.179, 3.567, 14.094], [7.769, 3.771, 18.659]]}, "structure_after_r2SCAN": {"cell_angstrom": [10.5, 10.5, 29.0], "elements": "O O Si Si O O O O O Si O O O Si Si Si O O Si O Si O O Si O Si O Si O O O O O O O Si Si O Si O Si Si Si O O O Si Si O Si O O O O Si O O Si O O O O O O Si O O O O O Si O Hf O O O O Hf Hf Hf O O O O O Hf O Hf O Hf O O O O Hf Hf O O Hf O O O Hf Hf Hf O O O O Hf O O Hf O O Hf Hf O O O O O O O O Hf O Hf O O O O Hf O O O Hf Hf O Hf O O Hf O O O Sc O Sc O O O V Sc Sc O O O O V O O Sc O O Sc", "tags": "0101110001010011111010110011101101100000001000010100000110111011010100112212122211112121211122221212111212221122211211221221111211121221222112121111111111111111111111", "positions_angstrom": [[4.548, 9.423, 6.205], [9.794, 3.444, 9.287], [1.286, 8.733, 8.814], [0.206, 2.156, 9.704], [2.736, 3.91, 12.306], [3.772, 1.917, 10.946], [8.358, 1.677, 8.375], [8.595, 7.397, 7.668], [8.01, 4.345, 7.48], [4.124, 5.337, 9.857], [7.079, 8.586, 5.715], [10.025, 0.946, 10.576], [4.397, 6.359, 8.592], [4.321, 5.8, 7.095], [3.671, 6.887, 12.514], [3.406, 9.304, 15.63], [10.394, 9.735, 12.416], [6.009, 2.816, 15.962], [9.58, 5.826, 11.472], [0.946, 1.65, 8.357], [9.38, 7.501, 9.108], [2.76, 8.645, 8.126], [5.944, 1.44, 9.602], [8.816, 3.61, 13.257], [8.089, 6.135, 5.489], [7.242, 4.876, 6.136], [4.708, 8.224, 12.602], [4.588, 2.361, 9.628], [3.148, 0.377, 16.048], [6.336, 0.711, 5.233], [2.19, 7.436, 12.285], [2.574, 4.852, 9.81], [6.229, 2.314, 7.272], [3.652, 5.957, 13.859], [4.357, 6.106, 11.259], [0.662, 1.818, 6.746], [0.393, 9.435, 6.139], [3.767, 2.085, 8.207], [6.037, 2.273, 5.675], [2.039, 2.406, 6.17], [8.977, 3.139, 7.944], [6.831, 1.205, 8.273], [3.204, 2.314, 12.449], [0.237, 0.528, 5.84], [6.647, 10.227, 7.652], [4.456, 2.57, 5.534], [3.451, 2.866, 6.789], [10.287, 9.835, 10.809], [1.895, 8.942, 5.697], [1.753, 4.302, 11.085], [9.952, 2.892, 6.661], [6.951, 3.549, 5.163], [3.434, 4.455, 7.072], [9.718, 8.455, 5.546], [8.378, 7.651, 6.081], [4.992, 3.958, 9.715], [1.132, 2.827, 10.803], [3.227, 8.516, 6.552], [9.583, 6.987, 12.609], [0.613, 5.367, 11.356], [4.343, 2.227, 13.581], [3.613, 6.975, 6.225], [8.552, 2.108, 12.832], [8.888, 6.321, 10.084], [6.135, 9.835, 6.154], [9.214, 8.915, 9.982], [0.512, 7.299, 8.99], [7.926, 4.603, 14.254], [0.296, 9.447, 7.752], [5.799, 5.492, 6.529], [3.641, 5.459, 15.415], [1.27, 9.544, 10.19], [1.696, -0.038, 22.277], [5.531, 8.716, 21.798], [8.72, 3.86, 16.81], [0.328, -0.035, 23.75], [1.128, 6.947, 19.836], [9.533, 1.711, 23.378], [1.696, 6.962, 22.276], [9.533, 8.71, 23.38], [7.04, 1.682, 18.399], [8.928, 5.651, 19.085], [3.637, 8.776, 17.225], [9.571, 3.237, 19.715], [5.576, 6.964, 23.756], [7.664, 6.93, 18.203], [8.388, -0.039, 23.806], [5.19, 5.226, 19.689], [2.808, 1.712, 21.994], [10.68, 5.041, 19.61], [3.607, 5.32, 18.396], [4.072, 1.882, 17.899], [0.329, 6.964, 23.751], [8.388, 3.462, 23.804], [4.281, 8.71, 23.381], [6.945, 6.962, 22.282], [6.69, 7.328, 14.086], [0.281, 5.217, 21.793], [2.79, 0.137, 18.082], [8.056, 1.712, 21.994], [1.393, 8.951, 18.108], [7.965, 10.278, 16.381], [6.846, 4.536, 15.957], [1.696, 3.462, 22.277], [5.327, 8.741, 19.744], [8.388, 6.961, 23.807], [5.577, -0.037, 23.755], [8.057, 5.213, 21.993], [4.184, 3.418, 19.823], [5.412, 1.778, 19.591], [8.059, 8.711, 21.994], [5.577, 3.463, 23.756], [4.28, 5.211, 23.382], [1.022, 4.688, 17.831], [1.594, 3.47, 20.119], [4.281, 1.71, 23.383], [7.826, 10.282, 18.361], [6.555, 6.94, 20.127], [0.282, 8.716, 21.794], [5.53, 5.216, 21.799], [3.976, 7.322, 19.606], [0.328, 3.463, 23.749], [3.136, 3.462, 23.804], [6.483, 8.704, 18.127], [1.946, 1.423, 12.918], [0.35, 1.733, 19.707], [6.615, 3.522, 20.213], [6.946, -0.039, 22.283], [6.716, -0.111, 20.178], [9.579, 0.251, 19.267], [6.483, 5.08, 18.135], [3.136, -0.039, 23.805], [2.613, 7.141, 18.056], [0.281, 1.716, 21.792], [2.81, 8.712, 21.99], [1.508, 0.004, 20.158], [9.532, 5.211, 23.379], [6.944, 3.462, 22.282], [5.53, 1.717, 21.798], [2.796, 3.508, 18.236], [9.424, 8.592, 14.807], [3.135, 6.961, 23.804], [10.677, 8.896, 19.621], [2.808, 5.212, 21.992], [7.235, 9.908, 13.608], [9.857, 0.663, 14.751], [4.268, 2.168, 15.492], [8.984, 8.414, 18.712], [0.8, 8.07, 13.495], [2.662, 6.454, 16.244], [2.213, 8.748, 14.773], [5.175, 5.58, 15.834], [5.931, 8.709, 13.729], [8.707, 6.67, 14.471], [10.49, 4.386, 15.847], [10.483, 6.11, 15.09], [1.481, 1.748, 18.049], [4.21, -0.055, 19.519], [4.938, 9.231, 15.068], [8.62, 10.074, 14.813], [3.119, 3.911, 15.934], [7.876, 6.493, 16.346], [10.496, 1.41, 12.955], [8.755, 4.532, 11.923], [10.289, 3.456, 14.018], [7.97, 3.597, 18.628]]}, "run_times": ["melt and quench of 2 cells with the learned potential PET-MAD, 64 runs (166 atoms): 2,687 to 6,491 s each on 4 vCPUs (AMD EPYC, Intel Xeon).", "r²SCAN relaxation, 128 runs (166 atoms): 112 to 1,077 s each on 16 vCPUs (AMD EPYC, Intel Xeon).", "HSE06 single point, 4 runs (166 atoms): 555 to 1,062 s each on 16 vCPUs (AMD EPYC, Intel Xeon)."]}